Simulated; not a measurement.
{"material": "LaH₂ on InAlAs₂(110)", "family": "metallic compounds on III–V and II–VI semiconductors", "design": {"semiconductor": "InAlAs2", "face": "(110)", "contact": "LaH2"}, "name": "LaH₂ on InAlAs₂(110)", "semiconductor": "InAlAs2", "semiconductor_face": "(110)", "contact": "LaH2", "contact_structure": "relaxed from COD 1538926", "contact_space_group": "Fm-3m", "spin": "none, so any magnetic order is left out", "terminating_element": null, "segregated_element": null, "method": "Periodic cells of alternating semiconductor and contact, each with two interfaces and its own orientation of the contact, which takes the strain. The learned potential PET-MAD chose each cell's endings and arrangement. Our DFT code then relaxed all but the semiconductor's middle in r²SCAN (PAW, 480 eV). A barrier joins r²SCAN's Fermi level to the bulk's HSE06 band edges through the electrostatic potential in that middle, with spin–orbit coupling in the valence edge. It and the interface energy are means of the cell's two interfaces. The interface energy is against the bulk semiconductor and the strained contact, whose strain energy is the learned potential's, at the chemical potentials given, which are in the middle of any range that is left free, and against the pure element for any added atoms. That with no reservoir has each cell at the potentials that favour it least, of those that the two crystals allow with the difference between the two mixed elements held as given. A relaxation has settled once its forces are under 0.12 eV/Å and the next step promises under 0.03 eV, or once they are under 0.35 eV/Å and two steps have gained under 0.03 eV.", "check_against_measurements": {"summary": "This method failed its comparison with measurements on such contacts. Against 47 published barriers of cleanly laid contacts on III–V crystals, nearly all pure metals and two on an antimony-covered face, it was 0.30 eV off (root mean square), and 0.19 eV too low on average. The difference between two contacts on one crystal was 0.22 eV off, which is worse than the 0.17 eV of predicting none, though the difference between two semiconductors under one metal did beat that. These compounds, the ordered alloys and interface energies are unchecked. So these values are this method's, and aren't known to be a real contact's.", "properties": {}}, "notes": ["arsenic's chemical potential is against its layers as r²SCAN relaxed them, which lie much further apart than in grey arsenic", "every interface is clean and at 0 K; the search lets the outer 3 to 4 Å of each crystal mix, which for a reactive metal can take up most or all of the contact, as that may be only 11 Å thick", "the search is short and can miss the lowest arrangement, and the barriers have no image lowering or band bending", "the k-mesh is shifted to leave out the zone's centre, so states at a band's very edge aren't sampled; a negative barrier means that the Fermi level lies in the band, and its size is rough", "VASP supplied the band edges' small steps from the k-mesh to the true extrema, and the spin–orbit shift", "the two mixed elements' chemical potentials differ as the energies of formation of InAs and AlAs do, or as nearly as the contact allows", "InAlAs₂ is an ordered crystal, which stands for the alloy with equal parts"], "caution": "Some of these results are doubtful; see the notes after them.", "electron_barrier_eV": 0.09, "hole_barrier_eV": 1.27, "hse06_band_gap_eV": 1.36, "interface_energy_J_per_m2": -0.6, "interface_energy_with_no_reservoir_J_per_m2": 0.03, "values_are": "means over the cells", "cells_without_a_result": 0, "barrier_standard_error_eV": 0.27, "barrier_standard_error_is": "from the difference between a cell's two interfaces", "chemical_potentials_against_the_elements_eV": {"In": -0.37, "Al": -0.85, "As": -0.37, "La": -1.11, "H": -0.56}, "cells": [{"contact_face": "(100)", "contact_strains_percent": [3.7, -1.8], "area_angstrom2": 98.1, "formula": "H48Al22As53In24La30", "electron_barrier_eV": 0.24, "hole_barrier_eV": 1.12, "interface_energy_J_per_m2": -0.59, "rough_electron_barriers_at_the_semiconductors_upper_and_lower_faces_from_the_field_in_its_middle_eV": [0.16, 0.31], "k_mesh": [4, 2, 1], "largest_force_eV_per_angstrom": 0.071, "relaxation_settled": true, "thickest_mixed_layer_angstrom": 2.8, "contact_atoms": 78, "contact_atoms_over_3.6_angstrom_from_the_semiconductors": 34, "structure_from_the_learned_potential": {"lattice_angstrom": [[8.311, 0.0, 0.0], [0.0, 11.803, 0.0], [0.018, 1.779, 38.215]], "species": ["La", "H", "La", "La", "La", "La", "La", "H", "H", "H", "H", "H", "H", "H", "H", "H", "H", "H", "As", "La", "La", "La", "La", "La", "As", "As", "As", "As", "La", "Al", "As", "As", "As", "In", "As", "In", "In", "In", "Al", "Al", "As", "Al", "As", "Al", "As", "As", "As", "As", "As", "As", "In", "In", "In", "In", "Al", "As", "Al", "As", "Al", "As", "Al", "As", "As", "As", "As", "As", "In", "In", "In", "In", "Al", "As", "Al", "As", "Al", "As", "Al", "As", "As", "As", "As", "As", "In", "In", "In", "In", "Al", "As", "Al", "As", "Al", "As", "Al", "As", "As", "As", "As", "As", "In", "In", "In", "In", "Al", "Al", "As", "Al", "As", "Al", "As", "As", "In", "As", "As", "Al", "As", "In", "In", "As", "La", "In", "As", "As", "As", "La", "La", "La", "La", "La", "H", "As", "H", "H", "H", "H", "H", "H", "H", "H", "H", "H", "La", "La", "H", "La", "La", "La", "La", "H", "H", "H", "H", "H", "H", "H", "H", "H", "H", "H", "H", "La", "La", "La", "La", "La", "La", "H", "H", "H", "H", "H", "H", "H", "H", "H", "H", "H", "H"], "cartesian_positions_angstrom": [[2.117, 4.593, -15.628], [8.02, 6.866, -15.448], [6.213, 0.897, -15.456], [6.309, 4.909, -15.344], [1.876, 8.605, -15.289], [6.31, 8.689, -15.306], [2.012, 0.799, -15.3], [0.334, 2.899, -15.101], [3.281, 2.714, -14.953], [5.052, 6.819, -14.627], [8.334, 9.834, -14.625], [3.101, 10.497, -14.748], [4.286, 4.765, -14.156], [4.232, 0.825, -14.114], [6.118, 2.872, -14.102], [6.118, 10.767, -14.06], [8.096, 0.774, -14.007], [6.528, 5.0, -12.781], [1.708, 4.896, -12.853], [4.054, 2.896, -12.713], [4.15, 10.648, -12.626], [8.08, 2.811, -12.576], [8.109, 10.734, -12.36], [4.165, 6.426, -12.364], [2.037, 8.553, -12.151], [6.18, 8.478, -12.058], [1.998, 0.848, -12.207], [5.981, 1.057, -11.354], [-0.028, 6.583, -11.404], [3.67, 0.841, -10.29], [4.376, 4.815, -9.604], [0.13, 4.318, -9.421], [8.3, 10.665, -9.322], [6.248, 9.086, -9.339], [4.017, 10.476, -9.194], [1.929, 8.944, -9.345], [6.212, 2.917, -9.291], [2.42, 3.022, -9.304], [4.219, 5.88, -7.35], [8.331, 5.778, -7.342], [6.287, 7.26, -7.399], [8.282, 11.84, -7.206], [2.085, 7.181, -7.378], [4.086, 11.842, -7.151], [6.175, 1.335, -7.242], [2.047, 1.382, -7.23], [8.311, 10.455, -5.194], [8.311, 4.554, -5.194], [4.156, 10.455, -5.194], [4.156, 4.554, -5.194], [6.233, 8.852, -5.194], [6.233, 2.951, -5.194], [2.078, 8.852, -5.194], [2.078, 2.951, -5.194], [8.311, 0.0, -3.117], [6.233, 7.249, -3.117], [8.311, 5.901, -3.117], [6.233, 1.348, -3.117], [4.156, 0.0, -3.117], [2.078, 7.249, -3.117], [4.156, 5.901, -3.117], [2.078, 1.348, -3.117], [8.311, 10.455, -1.039], [8.311, 4.554, -1.039], [4.156, 10.455, -1.039], [4.156, 4.554, -1.039], [6.233, 8.852, -1.039], [6.233, 2.951, -1.039], [2.078, 8.852, -1.039], [2.078, 2.951, -1.039], [8.311, 0.0, 1.039], [6.233, 7.249, 1.039], [8.311, 5.901, 1.039], [6.233, 1.348, 1.039], [4.156, 0.0, 1.039], [2.078, 7.249, 1.039], [4.156, 5.901, 1.039], [2.078, 1.348, 1.039], [8.311, 10.455, 3.117], [8.311, 4.554, 3.117], [4.156, 10.455, 3.117], [4.156, 4.554, 3.117], [6.233, 8.852, 3.117], [6.233, 2.951, 3.117], [2.078, 8.852, 3.117], [2.078, 2.951, 3.117], [8.311, 0.0, 5.194], [6.233, 7.249, 5.194], [8.311, 5.901, 5.194], [6.233, 1.348, 5.194], [4.156, 0.0, 5.194], [2.078, 7.249, 5.194], [4.156, 5.901, 5.194], [2.078, 1.348, 5.194], [0.013, 4.468, 7.237], [4.145, 4.51, 7.261], [4.17, 10.469, 7.254], [8.286, 10.527, 7.328], [2.048, 8.936, 7.203], [6.252, 8.902, 7.214], [2.096, 2.864, 7.313], [6.216, 2.878, 7.339], [0.035, 6.0, 9.13], [4.093, 6.01, 9.198], [6.237, 7.237, 9.216], [4.211, 11.62, 9.405], [2.047, 7.411, 9.314], [8.27, 11.695, 9.529], [2.102, 1.164, 9.463], [6.21, 1.346, 9.609], [1.964, 3.139, 11.136], [0.11, 4.897, 11.274], [3.988, 4.787, 11.29], [2.029, 8.829, 11.344], [4.148, 10.067, 11.408], [6.278, 3.427, 11.356], [6.343, 8.535, 11.433], [0.083, 10.358, 11.661], [4.151, 0.9, 12.768], [2.134, 6.579, 12.855], [6.194, 6.805, 13.583], [2.059, 2.555, 13.764], [6.28, 2.444, 13.861], [0.073, 0.493, 14.36], [-0.017, 8.652, 14.361], [4.176, 8.851, 14.369], [4.219, 4.671, 14.409], [8.295, 4.613, 14.404], [6.595, 10.399, 14.592], [3.742, 11.751, 15.583], [2.041, 8.57, 15.674], [4.098, 6.643, 15.826], [2.035, 4.673, 15.847], [6.314, 4.66, 15.865], [0.136, 10.442, 15.942], [0.076, 6.65, 15.883], [6.274, 8.615, 15.913], [0.045, 2.675, 15.941], [4.162, 3.632, 16.54], [7.368, 0.626, 16.47], [2.186, 2.519, 16.998], [6.193, 2.548, 17.032], [3.83, 8.582, 17.411], [6.2, 10.556, 17.119], [6.23, 6.641, 17.109], [2.137, 6.632, 17.193], [2.041, 10.345, 17.418], [-0.113, 10.487, 18.617], [-0.042, 6.548, 18.56], [0.016, 2.585, 18.468], [4.195, 10.537, 18.71], [4.221, 6.468, 18.573], [4.142, 2.502, 18.589], [6.147, 0.667, 18.684], [6.254, 8.563, 18.65], [6.238, 4.543, 18.541], [2.037, 0.65, 18.678], [1.956, 8.418, 18.8], [2.11, 4.5, 18.526], [4.135, 8.513, 19.953], [4.189, 4.522, 19.953], [4.106, 0.623, 20.114], [-0.055, 8.518, 20.111], [-0.013, 4.536, 19.958], [-0.047, 0.655, 19.996], [6.139, 8.56, 21.32], [6.231, 4.67, 21.353], [6.212, 0.614, 21.426], [2.114, 8.499, 21.414], [2.078, 4.432, 21.215], [1.942, 0.565, 21.443], [4.099, 10.435, 21.59], [4.299, 6.526, 21.421], [4.106, 2.602, 21.484], [-0.036, 10.544, 21.438], [0.004, 6.488, 21.358], [-0.007, 2.578, 21.432]]}, "structure_relaxed_in_r2scan": {"lattice_angstrom": [[8.311, 0.0, 0.0], [0.0, 11.803, 0.0], [0.013, 1.826, 38.387]], "species": ["La", "H", "La", "La", "La", "La", "La", "H", "H", "H", "H", "H", "H", "H", "H", "H", "H", "H", "As", "La", "La", "La", "La", "La", "As", "As", "As", "As", "La", "Al", "As", "As", "As", "In", "As", "In", "In", "In", "Al", "Al", "As", "Al", "As", "Al", "As", "As", "As", "As", "As", "As", "In", "In", "In", "In", "Al", "As", "Al", "As", "Al", "As", "Al", "As", "As", "As", "As", "As", "In", "In", "In", "In", "Al", "As", "Al", "As", "Al", "As", "Al", "As", "As", "As", "As", "As", "In", "In", "In", "In", "Al", "As", "Al", "As", "Al", "As", "Al", "As", "As", "As", "As", "As", "In", "In", "In", "In", "Al", "Al", "As", "Al", "As", "Al", "As", "As", "In", "As", "As", "Al", "As", "In", "In", "As", "La", "In", "As", "As", "As", "La", "La", "La", "La", "La", "H", "As", "H", "H", "H", "H", "H", "H", "H", "H", "H", "H", "La", "La", "H", "La", "La", "La", "La", "H", "H", "H", "H", "H", "H", "H", "H", "H", "H", "H", "H", "La", "La", "La", "La", "La", "La", "H", "H", "H", "H", "H", "H", "H", "H", "H", "H", "H", "H"], "cartesian_positions_angstrom": [[2.08, 4.621, -15.725], [8.249, 6.668, -15.645], [6.18, 0.803, -15.537], [6.367, 4.795, -15.48], [1.875, 8.605, -15.449], [6.291, 8.643, -15.391], [2.074, 0.753, -15.428], [0.04, 3.24, -15.06], [2.999, 2.745, -14.798], [5.612, 6.674, -14.384], [8.268, 9.236, -14.396], [2.11, 10.559, -14.205], [4.293, 4.751, -14.286], [4.199, 0.822, -14.188], [6.083, 2.8, -14.162], [6.196, 10.707, -14.092], [8.159, 0.767, -14.12], [6.519, 4.902, -12.734], [1.719, 4.935, -12.897], [4.053, 2.916, -12.795], [4.082, 10.631, -12.76], [8.087, 2.804, -12.658], [8.229, 10.656, -12.529], [4.25, 6.392, -12.482], [2.078, 8.485, -12.044], [6.152, 8.544, -12.009], [2.005, 0.902, -12.165], [5.999, 1.059, -11.42], [-0.066, 6.566, -11.427], [3.735, 0.851, -10.339], [4.425, 4.859, -9.622], [0.184, 4.333, -9.401], [8.294, 10.683, -9.37], [6.223, 9.129, -9.347], [4.011, 10.527, -9.161], [1.935, 8.977, -9.349], [6.25, 2.929, -9.356], [2.506, 3.015, -9.314], [4.231, 5.897, -7.368], [8.344, 5.79, -7.346], [6.297, 7.281, -7.389], [8.281, 11.83, -7.242], [2.095, 7.208, -7.368], [4.075, 11.882, -7.141], [6.182, 1.36, -7.256], [2.022, 1.403, -7.221], [8.311, 10.455, -5.194], [8.311, 4.554, -5.194], [4.156, 10.455, -5.194], [4.156, 4.554, -5.194], [6.233, 8.852, -5.194], [6.233, 2.951, -5.194], [2.078, 8.852, -5.194], [2.078, 2.951, -5.194], [8.311, 0.0, -3.117], [6.233, 7.249, -3.117], [8.311, 5.901, -3.117], [6.233, 1.348, -3.117], [4.156, 0.0, -3.117], [2.078, 7.249, -3.117], [4.156, 5.901, -3.117], [2.078, 1.348, -3.117], [8.311, 10.455, -1.039], [8.311, 4.554, -1.039], [4.156, 10.455, -1.039], [4.156, 4.554, -1.039], [6.233, 8.852, -1.039], [6.233, 2.951, -1.039], [2.078, 8.852, -1.039], [2.078, 2.951, -1.039], [8.311, 0.0, 1.039], [6.233, 7.249, 1.039], [8.311, 5.901, 1.039], [6.233, 1.348, 1.039], [4.156, 0.0, 1.039], [2.078, 7.249, 1.039], [4.156, 5.901, 1.039], [2.078, 1.348, 1.039], [8.311, 10.455, 3.117], [8.311, 4.554, 3.117], [4.156, 10.455, 3.117], [4.156, 4.554, 3.117], [6.233, 8.852, 3.117], [6.233, 2.951, 3.117], [2.078, 8.852, 3.117], [2.078, 2.951, 3.117], [8.311, 0.0, 5.194], [6.233, 7.249, 5.194], [8.311, 5.901, 5.194], [6.233, 1.348, 5.194], [4.156, 0.0, 5.194], [2.078, 7.249, 5.194], [4.156, 5.901, 5.194], [2.078, 1.348, 5.194], [0.007, 4.469, 7.232], [4.145, 4.511, 7.257], [4.153, 10.465, 7.242], [8.294, 10.529, 7.316], [2.044, 8.926, 7.209], [6.248, 8.911, 7.223], [2.092, 2.863, 7.334], [6.216, 2.868, 7.358], [0.029, 5.971, 9.168], [4.098, 6.011, 9.216], [6.24, 7.244, 9.208], [4.19, 11.623, 9.404], [2.04, 7.398, 9.292], [8.276, 11.706, 9.529], [2.097, 1.21, 9.474], [6.197, 1.3, 9.555], [1.982, 3.209, 11.18], [0.064, 4.922, 11.333], [4.009, 4.86, 11.336], [2.013, 8.831, 11.319], [4.118, 10.086, 11.401], [6.256, 3.404, 11.304], [6.323, 8.57, 11.435], [0.074, 10.35, 11.647], [4.14, 0.856, 12.92], [2.177, 6.656, 12.929], [6.207, 6.869, 13.54], [2.06, 2.592, 13.79], [6.278, 2.502, 13.839], [0.039, 0.521, 14.438], [-0.011, 8.665, 14.434], [4.249, 8.856, 14.598], [4.224, 4.716, 14.459], [8.292, 4.657, 14.446], [6.52, 10.367, 14.576], [3.665, 11.804, 15.692], [2.043, 8.608, 15.724], [4.152, 6.663, 15.88], [2.046, 4.694, 15.863], [6.313, 4.706, 15.885], [0.134, 10.5, 16.004], [0.075, 6.674, 15.892], [6.33, 8.606, 15.94], [0.055, 2.561, 15.943], [4.202, 3.595, 16.508], [6.989, 0.617, 16.213], [2.169, 2.572, 17.085], [6.233, 2.574, 17.086], [4.045, 8.746, 17.211], [6.192, 10.534, 17.214], [6.316, 6.66, 17.226], [2.104, 6.618, 17.242], [1.999, 10.336, 17.529], [-0.138, 10.508, 18.69], [0.02, 6.554, 18.58], [0.031, 2.587, 18.492], [4.167, 10.539, 18.775], [4.211, 6.501, 18.589], [4.16, 2.507, 18.618], [6.171, 0.682, 18.712], [6.266, 8.568, 18.75], [6.25, 4.579, 18.589], [2.044, 0.666, 18.721], [2.032, 8.397, 18.877], [2.115, 4.533, 18.565], [4.178, 8.51, 20.062], [4.209, 4.539, 19.982], [4.136, 0.634, 20.202], [-0.037, 8.5, 20.14], [-0.0, 4.544, 19.95], [-0.035, 0.691, 20.056], [6.182, 8.556, 21.422], [6.232, 4.614, 21.402], [6.242, 0.626, 21.486], [2.146, 8.52, 21.406], [2.088, 4.481, 21.293], [1.991, 0.574, 21.501], [4.136, 10.415, 21.603], [4.283, 6.499, 21.512], [4.115, 2.665, 21.546], [-0.069, 10.555, 21.472], [0.017, 6.47, 21.353], [0.004, 2.624, 21.522]]}}, {"contact_face": "(110)", "contact_strains_percent": [4.2, 3.7], "area_angstrom2": 49.0, "formula": "H27Al10As26In12La15", "electron_barrier_eV": -0.05, "hole_barrier_eV": 1.41, "interface_energy_J_per_m2": -0.62, "rough_electron_barriers_at_the_semiconductors_upper_and_lower_faces_from_the_field_in_its_middle_eV": [0.48, -0.58], "k_mesh": [4, 4, 1], "largest_force_eV_per_angstrom": 0.067, "relaxation_settled": true, "thickest_mixed_layer_angstrom": 1.3, "contact_atoms": 42, "contact_atoms_over_3.6_angstrom_from_the_semiconductors": 19, "structure_from_the_learned_potential": {"lattice_angstrom": [[4.156, 5.901, 0.0], [-4.156, 5.901, 0.0], [-0.051, -5.615, 38.272]], "species": ["H", "H", "H", "H", "La", "La", "H", "H", "H", "H", "La", "La", "As", "As", "La", "As", "As", "In", "In", "Al", "Al", "As", "As", "As", "As", "In", "In", "Al", "As", "Al", "As", "As", "As", "In", "In", "Al", "As", "Al", "As", "As", "As", "In", "In", "Al", "As", "Al", "As", "As", "As", "In", "In", "Al", "Al", "As", "As", "In", "In", "As", "As", "As", "As", "La", "La", "H", "H", "La", "La", "H", "H", "H", "H", "H", "H", "La", "La", "H", "H", "H", "H", "H", "La", "La", "H", "H", "H", "H", "La", "La", "H", "H"], "cartesian_positions_angstrom": [[2.204, 3.366, -14.413], [1.968, 9.221, -14.402], [-1.974, 6.294, -14.384], [1.992, 6.34, -14.374], [0.012, 1.9, -14.207], [0.004, 7.762, -14.112], [-0.005, 11.389, -13.549], [-0.006, 4.184, -13.538], [0.004, 9.391, -12.435], [0.005, 6.075, -12.381], [2.152, 4.786, -12.375], [-2.143, 4.783, -12.373], [-2.444, 7.766, -11.765], [2.466, 7.764, -11.758], [0.01, 7.428, -10.428], [0.012, 10.447, -9.511], [0.008, 4.774, -9.346], [-1.83, 3.072, -9.234], [1.849, 3.077, -9.24], [0.006, 11.673, -7.35], [0.003, 5.945, -7.183], [-2.114, 7.235, -7.312], [2.123, 7.231, -7.307], [0.0, 10.455, -5.194], [0.0, 4.554, -5.194], [2.078, 2.951, -5.194], [2.078, 8.852, -5.194], [4.156, 5.901, -3.117], [-2.078, 7.249, -3.117], [0.0, 5.901, -3.117], [2.078, 7.249, -3.117], [0.0, 10.455, -1.039], [0.0, 4.554, -1.039], [2.078, 2.951, -1.039], [2.078, 8.852, -1.039], [4.156, 5.901, 1.039], [-2.078, 7.249, 1.039], [0.0, 5.901, 1.039], [2.078, 7.249, 1.039], [0.0, 10.455, 3.117], [0.0, 4.554, 3.117], [2.078, 2.951, 3.117], [2.078, 8.852, 3.117], [4.156, 5.901, 5.194], [-2.078, 7.249, 5.194], [0.0, 5.901, 5.194], [2.078, 7.249, 5.194], [-0.005, 10.466, 7.277], [-0.004, 4.565, 7.279], [2.072, 8.867, 7.261], [-2.083, 8.865, 7.264], [-0.011, 11.776, 9.39], [-0.008, 5.875, 9.391], [2.069, 7.223, 9.314], [-2.088, 7.221, 9.317], [2.064, 8.857, 11.31], [-2.092, 8.85, 11.316], [-0.011, 4.669, 11.517], [-0.013, 10.57, 11.517], [2.062, 7.94, 13.776], [-2.095, 7.94, 13.79], [2.049, 5.024, 13.985], [-2.106, 5.018, 13.987], [-0.025, 4.573, 15.134], [-0.032, 10.478, 15.136], [-0.016, 2.237, 15.94], [-0.025, 8.139, 15.938], [2.048, 6.466, 16.137], [-2.108, 3.708, 16.165], [-2.102, 6.487, 16.22], [2.049, 3.677, 16.268], [0.036, 3.723, 18.029], [-0.077, 9.626, 18.025], [2.062, 5.208, 18.105], [-2.094, 5.026, 18.106], [-0.078, 6.53, 18.038], [0.034, 0.627, 18.04], [2.063, 8.104, 18.399], [2.056, 6.589, 20.142], [-2.101, 6.673, 20.008], [-0.114, 2.169, 19.977], [0.072, 8.072, 19.977], [-2.1, 3.651, 20.154], [2.05, 3.56, 20.01], [-0.035, 3.661, 21.991], [-0.022, 9.578, 21.969], [2.058, 5.084, 21.976], [-2.094, 5.158, 21.978], [-0.023, 6.572, 21.972], [-0.039, 0.669, 21.992]]}, "structure_relaxed_in_r2scan": {"lattice_angstrom": [[4.156, 5.901, 0.0], [-4.156, 5.901, 0.0], [-0.069, -5.609, 38.277]], "species": ["H", "H", "H", "H", "La", "La", "H", "H", "H", "H", "La", "La", "As", "As", "La", "As", "As", "In", "In", "Al", "Al", "As", "As", "As", "As", "In", "In", "Al", "As", "Al", "As", "As", "As", "In", "In", "Al", "As", "Al", "As", "As", "As", "In", "In", "Al", "As", "Al", "As", "As", "As", "In", "In", "Al", "Al", "As", "As", "In", "In", "As", "As", "As", "As", "La", "La", "H", "H", "La", "La", "H", "H", "H", "H", "H", "H", "La", "La", "H", "H", "H", "H", "H", "La", "La", "H", "H", "H", "H", "La", "La", "H", "H"], "cartesian_positions_angstrom": [[2.213, 3.373, -14.432], [1.958, 9.291, -14.392], [-1.987, 6.308, -14.412], [2.014, 6.303, -14.378], [-0.002, 1.919, -14.268], [0.05, 7.778, -14.222], [0.001, 11.533, -13.415], [-0.001, 4.207, -13.584], [0.008, 9.452, -12.579], [0.007, 6.08, -12.407], [2.166, 4.807, -12.44], [-2.158, 4.821, -12.445], [-2.485, 7.81, -11.739], [2.481, 7.806, -11.752], [-0.001, 7.383, -10.498], [-0.006, 10.466, -9.516], [0.004, 4.759, -9.289], [-1.866, 3.079, -9.258], [1.861, 3.066, -9.252], [0.002, 11.68, -7.366], [0.004, 5.954, -7.173], [-2.114, 7.233, -7.286], [2.119, 7.238, -7.295], [0.0, 10.455, -5.194], [0.0, 4.554, -5.194], [2.078, 2.951, -5.194], [2.078, 8.852, -5.194], [4.156, 5.901, -3.117], [-2.078, 7.249, -3.117], [0.0, 5.901, -3.117], [2.078, 7.249, -3.117], [0.0, 10.455, -1.039], [0.0, 4.554, -1.039], [2.078, 2.951, -1.039], [2.078, 8.852, -1.039], [4.156, 5.901, 1.039], [-2.078, 7.249, 1.039], [0.0, 5.901, 1.039], [2.078, 7.249, 1.039], [0.0, 10.455, 3.117], [0.0, 4.554, 3.117], [2.078, 2.951, 3.117], [2.078, 8.852, 3.117], [4.156, 5.901, 5.194], [-2.078, 7.249, 5.194], [0.0, 5.901, 5.194], [2.078, 7.249, 5.194], [-0.005, 10.465, 7.273], [-0.004, 4.563, 7.273], [2.073, 8.862, 7.275], [-2.082, 8.861, 7.276], [-0.008, 11.773, 9.398], [-0.008, 5.871, 9.398], [2.07, 7.218, 9.31], [-2.086, 7.217, 9.312], [2.066, 8.85, 11.32], [-2.089, 8.841, 11.328], [-0.01, 4.652, 11.507], [-0.013, 10.554, 11.507], [2.065, 7.934, 13.776], [-2.086, 7.936, 13.79], [2.058, 5.018, 14.015], [-2.095, 5.028, 14.013], [-0.017, 4.575, 15.111], [-0.019, 10.487, 15.121], [-0.026, 2.251, 15.987], [-0.005, 8.154, 15.991], [2.052, 6.411, 16.092], [-2.094, 3.743, 16.149], [-2.092, 6.471, 16.178], [2.059, 3.686, 16.25], [0.045, 3.724, 18.014], [-0.076, 9.635, 18.02], [2.056, 5.231, 18.127], [-2.087, 5.069, 18.123], [-0.09, 6.545, 18.007], [0.059, 0.648, 18.011], [2.058, 8.01, 18.168], [2.054, 6.655, 20.144], [-2.107, 6.708, 19.971], [-0.044, 2.178, 19.988], [-0.001, 8.078, 19.982], [-2.104, 3.601, 20.127], [2.052, 3.555, 19.968], [-0.056, 3.651, 22.018], [-0.002, 9.572, 21.957], [2.031, 5.063, 21.914], [-2.112, 5.184, 21.914], [-0.006, 6.59, 21.983], [-0.056, 0.682, 21.999]]}}], "notes_on_the_results": {"notes": ["in cells 1 and 2 the two interfaces together are rich in the semiconductor's anions, as the search could choose among a face's endings and add atoms; a real contact with fewer to draw on could have another barrier", "at electron barriers under 0.08 eV the Fermi level is inside r²SCAN's own conduction band, whose electrons may hold the barrier up", "in 1 of its 2 cells the two crystals have mixed, so the interface isn't abrupt: the barrier there is that of the mixed layer found, and not of the contact's own crystal and face, and the interface energy includes the heat of that reaction, as far as this thin cell and short search let it go", "the search could add or remove atoms at the chemical potentials given, as if from a reservoir, and the interface energy includes what that gained; had the two crystals been their only source, with pure elements left over or the alloy's proportions shifted, the same cells would give 0.03 J/m², or less if those elements reacted in turn"]}, "run_times": ["structure search with the learned potential PET-MAD, 5 runs (90 to 185 atoms): 540 to 1,156 s each on 16 vCPUs (AMD EPYC).", "r²SCAN relaxation in our DFT code, 2 runs (90 to 177 atoms): 124 to 573 s each on 16 vCPUs (AMD EPYC).", "r²SCAN single point in our DFT code (177 atoms): 2,420 s on 16 vCPUs (Intel Xeon).", "r²SCAN single point in our DFT code (90 atoms): 101 s on 16 vCPUs (Intel Xeon)."]}